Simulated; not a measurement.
{"formula": "SrCa3Te4", "space_group": "Cmmm", "property": "refractive index and optical absorption", "method": {"name": "r²SCAN with spin–orbit coupling, by independent particles, with the shift that would give HSE06's gap without the coupling, and without excitons, local fields or phonons", "program": "dft", "known_error": "In our tests it missed 15 measured gaps of compounds of Tl, Pb or Bi by 0.4 eV on average, mostly too low, and eight refractive indices were 4% too high."}, "notes": ["Each transition is smeared by 0.1 eV, which limits how well an onset is placed.", "The onsets share the error of HSE06's gap. In our tests on 150 semiconductors to which it gave 1 to 4 eV, HSE06 missed the measured gap by 0.3 eV on average, and was up to about 1 eV too narrow in ionic ones.", "The remaining notes are on the crystal's structure and ground state.", "The gap in r²SCAN+rVV10 is typically 20 to 30% too narrow, by our tests.", "With spin–orbit coupling a gap in r²SCAN+rVV10 is usually too narrow, so it needn't be nearer the real one than the gap without."], "structure": {"cell": {"a": 9.095, "b": 12.858, "c": 4.545}, "sites": [["Sr", "2a", 0, 0, 0], ["Ca", "2b", 0.5, 0, 0], ["Ca", "4f", 0.25, 0.25, 0.5], ["Te", "4h", 0.2586, 0, 0.5], ["Te", "4i", 0, 0.2543, 0]], "relaxed_in": "r²SCAN+rVV10", "starting_structure": "a calculated one from the Alexandria database"}, "values": {"refractive_index_at_long_wavelengths": 2.41, "electronic_permittivity": 5.8, "refractive_index_at_589_nm": 2.59, "refractive_index_at_589_nm_by_polarisation": {"along a": 2.6, "along b": 2.59, "along c": 2.59}, "birefringence_at_long_wavelengths": 0.001, "birefringence_at_589_nm": 0.002, "abbe_number": null, "onset_of_direct_absorption_at_1_per_μm_eV": 3.06, "onset_above_band_gap_eV": 1.02, "onset_of_direct_absorption_at_10_per_μm_eV": 3.33, "direct_absorption_at_589_nm_per_μm": 0, "efficiency_of_an_ideal_solar_cell_0.5_μm_thick_by_direct_absorption_percent": 2.7}, "ground_state": {"method": "r²SCAN+rVV10", "program": "dft", "energy_above_hull_meV_per_atom": 9, "magnetic_order": "none"}, "notes_on_the_results": {"notes": ["Every transition is moved up by 0.36 eV, which without the coupling would make the least direct gap 2.32 eV, as in HSE06. The coupling narrows r²SCAN's least direct gap by 0.28 eV, to 1.69 eV, which the shift makes 2.04 eV. It narrows r²SCAN's band gap by 0.28 eV, and the same change turns the 2.31 eV in HSE06 into 2.04 eV.", "Direct absorption that is under 1 per μm, but can still matter in a thick piece, begins at the least direct gap of 2.04 eV.", "Up to 9 eV, the mean ε₂, smoothed, has a peak of 9.3 at 5.6 eV.", "The mean index rises by 0.1720 from 656 to 486 nm, for an Abbe number of 9.3, which doesn't count, since the crystal absorbs at or near those wavelengths.", "Sunlight (AM1.5G) offers 13.8 mA/cm² above the band gap of 2.04 eV, of which a film 500 nm thick on a mirror, with no reflection at its front, absorbs 1.7. With only the radiative loss of a perfect absorber with that gap, a film's efficiency would be 2.7%.", "Without the coupling, by the same functional and shift, absorption would reach 1 per μm at 3.25 eV, which is 0.94 eV above its band gap of 2.31 eV; the index at 589 nm would be 2.58; a film's efficiency would be 1.9%."]}, "run_times": {"this_property": ["r²SCAN single point, 2 runs (8 atoms): 9 s (32 k-points) and 18 s (128 k-points) on 4 vCPUs (AMD EPYC).", "r²SCAN single point with band energies, 2 runs (8 atoms, 32 k-points): 10 s (bands at 15 k-points) and 16 s (bands at 63 k-points) on 4 vCPUs (AMD EPYC).", "HSE06 single point with band energies (8 atoms, 45 k-points, bands at 1 k-point): 33 s on 16 vCPUs (AMD EPYC).", "r²SCAN+SOC single point with band energies (8 atoms, 32 k-points, with a search for the band edges over many further k-points): 11 s on 16 vCPUs (AMD EPYC).", "r²SCAN+SOC single point with independent-particle optics (8 atoms, 96 k-points, 2,592-point k-mesh for the optics, 134 empty bands): 15 min on 32 vCPUs (AMD EPYC).", "r²SCAN single point with independent-particle optics (8 atoms, 96 k-points, 2,592-point k-mesh for the optics, 67 empty bands): 2.0 min on 16 vCPUs (AMD EPYC).", "r²SCAN single point with independent-particle optics (8 atoms, 54 k-points, 67 empty bands): 2.4 min on 4 vCPUs (AMD EPYC).", "Together these used 9.2 vCPU-hours."]}}